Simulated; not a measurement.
{"formula": "La8PtZn2", "space_group": "C2/m", "property": "orbital make-up of the electronic states", "method": {"name": "r²SCAN, with Löwdin's projections of the states", "program": "our DFT code", "known_error": "In our tests on 61 crystals, our DFT code and VASP agreed within 0.05 eV on a centre and 1 point on a share nine times in ten, but another choice of orbitals often changes a share by 10 to 60% of itself, and typically moves a centre by 0.1 eV, or by 0.3 for an early metal's d and 0.7 for a metal's p."}, "notes": ["Our DFT code projects the states on free atoms' orbitals, made orthogonal by Löwdin's method, and our own script averages over energy, so counts and shares are approximate.", "A shell's centre is the mean energy of the middle 80% of its filled states, over all its element's atoms, and its marks are the means around their 10% and 90% points. Its count includes its share of the bonds, so a formally empty shell has one too.", "In our tests against measurement (in arXiv:1505.05245 and arXiv:2007.11150), r²SCAN put the d states of Zn and Cd 1.6 to 3.2 eV too high.", "Energies are from the Fermi level, and states are counted down to −12 eV, or −17 for La 5d and Zn 3d. A shell may have gaps between its marks, so its centre is a mean and needn't be a level. Weight in a distant band can pull a mark far out, and the centre too.", "Densities of states are of both spins, and are converged to about 5%, except beside narrow peaks and in dips. Those at the Fermi level are averaged over about 0.1 eV, so beside a steep edge they take in its tail.", "The rest of the states lies in shells that aren't named, such as most elements' outer s, or in no orbital, as between the atoms. Most metals' empty p shells aren't projected on, so their neighbours' counts and shares take in part of that weight.", "The d shell of La is wide enough to take in part of the neighbours' states, so its weight in the filled states and at the Fermi level can be too high.", "The f shell of La is empty in the free atom, so its count is mixed in from other states, and its weight in the filled states and at the Fermi level depends much on the projection.", "These states are calculated without spin–orbit coupling, which would split Pt 5d."], "structure": {"cell": {"a": 18.699, "b": 5.331, "c": 6.892, "beta": 99.84}, "sites": [["La", "4i", 0.0888, 0, 0.4334], ["La", "4i", 0.1583, 0, 0.9489], ["La", "4i", 0.2978, 0, 0.6874], ["La", "4i", 0.4714, 0, 0.2158], ["Pt", "2a", 0, 0, 0], ["Zn", "4i", 0.3031, 0, 0.2508]], "relaxed_in": "r²SCAN", "starting_structure": "a calculated one from the Alexandria database"}, "values": {"filled_shells": {"La 5d": {"electrons_per_atom": 2.4, "centre_eV": -1.25, "lower_mark_eV": -3.9, "upper_mark_eV": -0.2}, "La 4f": {"electrons_per_atom": 0.1, "centre_eV": -1.03, "lower_mark_eV": -3.8, "upper_mark_eV": -0.1}, "Pt 5d": {"electrons_per_atom": 8.9, "centre_eV": -3.56, "lower_mark_eV": -3.8, "upper_mark_eV": -3.1}, "Zn 3d": {"electrons_per_atom": 9.9, "centre_eV": -7.07, "lower_mark_eV": -7.1, "upper_mark_eV": -7.0}}, "states_at_the_fermi_level_per_eV_per_atom": 0.96, "mean_states_per_eV_per_atom_in_ranges_from_the_fermi_level": {"−1.5 to 0 eV": 1.06, "−0.3 to 0 eV": 1.0, "0 to 0.3 eV": 0.88, "0 to 1.5 eV": 1.49}, "shares_at_the_fermi_level_percent": {"La 5d": 76, "La 4f": 9, "Pt 5d": 2, "the rest": 13}, "states_at_the_fermi_level_per_eV_per_atom_of_its_element": {"La 5d": 0.99, "La 4f": 0.12, "Pt 5d": 0.22, "Zn 3d": 0.018}}, "ground_state": {"method": "r²SCAN", "program": "our DFT code", "energy_above_hull_meV_per_atom": 40, "magnetic_order": "none"}, "notes_on_the_results": {"notes": ["Within 1.5 eV of the Fermi level the density of states, per eV and atom and averaged over about 0.1 eV, is highest (2.30) at the upper end of that range. Within 1.5 eV of the Fermi level it is lowest (0.84) at −1.30 eV."]}, "run_times": {"this_property": ["Our DFT code, r²SCAN single point with density of states (11 atoms, 294 k-points, 1,690-point k-mesh for the density of states): 1.7 min on 16 vCPUs (AMD EPYC)."]}}